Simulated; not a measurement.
{"formula": "MgNH", "space_group": "P6/m", "property": "surface energy and band edges", "of": {"face": "(1 1 -2 0)", "termination": "2 H, with MgNH at 0.24 Å beneath it as cut"}, "method": {"name": "r²SCAN on a slab, with HSE06 for the band edges that are marked so", "program": "dft", "known_error": "In our tests on ten faces, ionisation energies were on average 0.4 eV off in HSE06 and 0.8 in r²SCAN, and up to 1.1 and 1.7 too low (MgO), and seven faces' affinities 0.3 and 0.4 eV off on average, and up to 0.9 and 1.2; the surface energy is untested."}, "notes": ["The band edges are the crystal's own, and leave out the face's states in the gap.", "The cut breaks 5.4 Mg–N (2.09 to 2.10 Å) bonds per nm², for the two new faces together.", "The slab is bare and stoichiometric. A learned potential (PET-OMat) chose its cut and starting positions, from which r²SCAN relaxed it, with its middle held. A reconstruction may have been missed.", "The remaining notes are on the crystal's structure and ground state.", "A real form can lie above another if it is made at high pressure or temperature. DFT can also misrank two forms, as r²SCAN puts rutile above anatase, and hcp Co above bcc.", "The gap in r²SCAN is typically 20 to 30% too narrow, by our tests."], "caution": "Some of these results are doubtful; see the notes after them.", "values": {"surface_energy_J_per_m2": 0.56, "ionisation_energy_eV": 4.91, "electron_affinity_eV": 2.16, "ionisation_energy_hse06_eV": 5.47, "electron_affinity_hse06_eV": 1.96, "gap_at_face_eV": 1.88, "filled_surface_states_above_valence_top_eV": 0.87, "tensile_surface_stress_averaged_over_directions_N_per_m": -0.3, "outer_atoms_move_out_from_slab_middle_A": {"H": {"least": 0.01, "greatest": 0.56}}}, "structure": {"cell": {"a": 11.551, "c": 3.683}, "sites": [["Mg", "6j", 0.0709, 0.4269, 0], ["Mg", "6k", 0.1342, 0.7181, 0.5], ["N", "6j", 0.1376, 0.632, 0], ["N", "6k", 0.0756, 0.3459, 0.5], ["H", "6j", 0.2377, 0.6649, 0], ["H", "6k", 0.0571, 0.2493, 0.5]], "relaxed_in": "r²SCAN", "starting_structure": "a measured one from the Crystallography Open Database", "slab": {"atoms": 108, "thickness_A": 17.3, "surface_cell": {"a": 3.68, "b": 20.01, "gamma": 90.0}}}, "ground_state": {"method": "r²SCAN", "program": "dft", "energy_above_hull_meV_per_atom": 6, "magnetic_order": "none"}, "notes_on_the_results": {"notes": ["Relaxing moves H atoms by up to 1.2 Å, so the values are of a face that has rearranged, and may no longer end as it was cut.", "The surface stress isn't converged with thickness: a thinner slab gives -0.5 N/m.", "The remaining notes are on the crystal's structure and ground state.", "The crystal lies 6 meV per atom above another structure of this formula, one from our own calculations in space group Pnma."]}, "run_times": {"this_property": ["The learned potential PET-OMat, first guess at the structure, which DFT may not use (36 atoms): 18 s on 4 vCPUs (AMD EPYC).", "The learned potential PET-OMat, screening and relaxations of candidate slabs, 4 runs: from 2.1 min (at most 128 atoms, 1 face) to 15 min (at most 200 atoms, 3 faces) on 16 vCPUs (AMD EPYC), summing to 32 min.", "r²SCAN relaxation in a fixed cell, 7 runs (cell with vacuum): from 18 s (72 atoms, 10 k-points, 4 steps) to 12 min (180 atoms, 20 k-points, 8 steps) on 16 vCPUs, summing to 17 min.", "r²SCAN single point, 11 runs: from 12 s (72 atoms, 6 k-points, cell with vacuum) to 5.2 min (180 atoms, 30 k-points, cell with vacuum) on 16 vCPUs, summing to 18 min.", "r²SCAN single point, 3 runs (36 atoms): from 11 s (42 k-points) to 14 s (30 k-points) on 4 vCPUs (AMD EPYC), summing to 38 s.", "r²SCAN single point with band energies, 3 runs (cell with vacuum): from 56 s (108 atoms, 12 k-points, bands at 21 k-points) to 11 min (180 atoms, 30 k-points, bands at 15 k-points) on 16 vCPUs, summing to 14 min.", "r²SCAN single point with band energies (36 atoms, 24 k-points, bands at 1 k-point): 10 s on 4 vCPUs (AMD EPYC).", "HSE06 single point with band energies (36 atoms, 24 k-points, bands at 4 k-points): 38 s on 16 vCPUs (AMD EPYC).", "HSE06 single point, 2 runs (72 atoms, cell with vacuum): 58 s (4 k-points) and 74 s (8 k-points) on 16 vCPUs (AMD EPYC).", "Together these used 22 vCPU-hours.", "These runs were for 3 cuts of its faces together."]}}